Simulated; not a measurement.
{"formula": "BaSr2CaAu", "space_group": "P4/mmm", "property": "Bader charges", "method": {"name": "r²SCAN, with Bader's analysis of the density", "program": "our DFT code", "known_error": "In our tests on over 100 crystals, our DFT code's and VASP's mean charges of an element differed by 0.01 e in the median, and by about 0.3 e at most, in perchlorates, where our DFT code's match a calculation with all the electrons."}, "notes": ["A Bader charge is not an oxidation state: in a salt it's usually smaller, and in an alloy it also counts how the atoms share the space.", "Our own script averages the atoms' charges, and gives any maximum of the density on a bond between two like atoms of a non-metal or metalloid to those atoms.", "Electrons between the atoms, as in an electride, count as an atom's unless the density has a maximum there.", "The values leave out spin–orbit coupling."], "structure": {"cell": {"a": 6.238, "c": 5.922}, "sites": [["Ba", "1a", 0, 0, 0], ["Sr", "2e", 0, 0.5, 0.5], ["Ca", "1c", 0.5, 0.5, 0], ["Au", "1d", 0.5, 0.5, 0.5]], "relaxed_in": "r²SCAN", "starting_structure": "a calculated one from the Alexandria database"}, "values": {"mean_charges_e": {"Ba": 0.41, "Sr": 0.96, "Ca": 0.57, "Au": -2.74}, "mean_basin_volumes_Å3": {"Ba": 54.6, "Sr": 33.2, "Ca": 38.3, "Au": 67.2}, "electrons_outside_the_atoms_per_formula_unit": 0.16}, "ground_state": {"method": "r²SCAN", "program": "our DFT code", "energy_above_hull_meV_per_atom": 27, "magnetic_order": "none"}, "notes_on_the_results": {"notes": ["The density has maxima away from the nuclei, whose 0.16 electrons per formula unit belong to no atom."]}, "run_times": {"this_property": ["Our DFT code, r²SCAN single point with Bader charges (5 atoms, 384 k-points): 14 s on 4 vCPUs (AMD EPYC)."]}}